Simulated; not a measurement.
{"formula": "Gd2Re2Si2B", "space_group": "C2/m", "property": "relaxed structure and formation energy", "method": {"name": "r²SCAN", "program": "dft", "known_error": "On alloys and other crystals with few anions or none in our tests, it missed measured formation enthalpies by 0.05 eV per atom and volumes by 1.5% on average. Its competing phases and elements may have used any of our builds. Put on one zero, their energies agreed within 0.13 meV per atom in nine of ten, but about one magnetic run in fifty ended in another state."}, "notes": ["A learned potential took the relaxation's first steps, and DFT finished it. No distortion of lower symmetry was looked for, except any that an order of spins or orbitals brings, so the crystal may be unstable against one.", "In our tests the cohesive energies of 22 transition metals missed by 0.4 eV per atom on average, and a compound carries its elements' errors in proportion.", "The states at the Fermi level are averaged over about 0.1 eV.", "Our list of phases has no other structure of this formula, so none was compared.", "r²SCAN can choose the wrong magnetic order in a metal."], "caution": "Some of these results are doubtful; see the notes after them.", "values": {"formation_energy_eV_per_atom": -0.63, "energy_above_hull_meV_per_atom": 9, "cohesive_energy_eV_per_atom": 6.15, "band_gap_eV": 0.0, "states_at_fermi_level_per_eV_per_atom": 0.49, "unenhanced_sommerfeld_coefficient_mJ_per_K2_per_mol_of_atoms": 1.16, "density_g_per_cm3": 10.09, "volume_Å3_per_atom": 17.72, "magnetic_order": "ferromagnetic", "kind_of_order_is_decided_in_this_method": false, "net_moment_μB_per_formula_unit": 14.29, "formation_energy_with_spin_orbit_eV_per_atom": -0.621, "band_gap_with_spin_orbit_eV": 0.0, "states_at_fermi_level_with_spin_orbit_per_eV_per_atom": 0.49, "dimensions_of_bonding": 3, "is_polar": false, "nearest_neighbours_Å": {"Re–B": 2.04, "Re–Si": 2.47, "Gd–B": 2.7}, "neighbours": {"Gd": "2 B at 2.70 Å (97° apart), 5 Si (1 at 3.02, 2 at 3.04 and 2 at 3.15 Å), 6 Re at 3.26 to 3.42 Å and 3 Gd (1 at 3.56 and 2 at 3.67 Å)", "Re": "1 B at 2.04 Å, 3 Si (1 at 2.47 and 2 at 2.50 Å), 2 Re at 2.69 Å and 6 Gd at 3.26 to 3.42 Å", "Si": "3 Re (1 at 2.47 and 2 at 2.50 Å), 1 Si at 2.53 Å and 5 Gd (1 at 3.02, 2 at 3.04 and 2 at 3.15 Å)", "B": "2 Re at 2.04 Å (180° apart) and 4 Gd at 2.70 Å [BRe₂Gd₄ octahedron, angles 83 to 97°]"}, "lowest_mixture_of_other_formulas": [{"formula": "GdRe4Si2", "space_group": "Pnnm", "share_of_atoms": 0.375, "formation_energy_eV_per_atom": -0.499, "structure_is_from": "the Materials Project"}, {"formula": "GdSi", "space_group": "Cmcm", "share_of_atoms": 0.309, "formation_energy_eV_per_atom": -0.85, "structure_is_by_analogy": true}, {"formula": "Gd2Re3B6", "space_group": "C2/c", "share_of_atoms": 0.262, "formation_energy_eV_per_atom": -0.552, "structure_is_by_analogy": true}, {"formula": "Gd5Si4", "space_group": "Pnma", "share_of_atoms": 0.054, "formation_energy_eV_per_atom": -0.817, "structure_is_from": "the Materials Project"}], "energy_above_that_mixture_meV_per_atom": 9}, "structure": {"cell": {"a": 10.847, "b": 4.056, "c": 6.993, "beta": 126.25}, "sites": [["Gd", "4i", 0.4227, 0, 0.6934], ["Re", "4i", 0.216, 0, 0.088], ["Si", "4i", 0.1386, 0, 0.6777], ["B", "2a", 0, 0, 0]], "relaxed_in": "r²SCAN", "before_relaxation": {"source": "a calculated one, made by putting other elements into a structure from the Materials Project or the Crystallography Open Database and relaxing it with the learned potential PET-OMat", "space_group": "C2/m", "cell": {"a": 10.878, "b": 4.086, "c": 6.97, "beta": 126.22}, "sites": [["Gd", "4i", 0.4238, 0, 0.6948], ["Re", "4i", 0.2166, 0, 0.0905], ["Si", "4i", 0.1387, 0, 0.6771], ["B", "2a", 0, 0, 0]]}}, "notes_on_the_results": {"notes": ["The values with spin–orbit coupling rest on a further run, with no atom moved and the spins started along c. All the others leave it out. The coupling's change in the states at the Fermi level is only rough, above all near a band's edge, since its tetrahedra aren't corrected for the bands' curvature.", "The hull is built from a list of measured and predicted phases of these elements, in the same method. Most of those were relaxed by a learned potential and then loosely by DFT, which in a few left the potential's cell as it was. Where a further search of such a phase's structure and magnetic order ended lower and lowers the hull, that result counts.", "The formation energy is relative to ferromagnetic hcp Gd, hcp Re, diamond Si and α-rhombohedral B.", "The GdSi in the mixture lies 12 meV per atom below a measured form, which is in space group Pnma (COD 9007791).", "The magnetic order is undecided, since the lowest states are too close to rank with confidence."]}, "run_times": {"relaxation_and_ground_state": ["r²SCAN single point (7 atoms, 72 k-points, spin-polarised): 6 s on 4 vCPUs (AMD EPYC).", "r²SCAN single point, 16 runs (spin-polarised): from 7 s (7 atoms, 480 k-points, light settings) to 62 s (28 atoms, 120 k-points, light settings) on 16 vCPUs, summing to 6.6 min.", "r²SCAN relaxation, 2 runs (spin-polarised): 19 s (7 atoms, 360 k-points, 6 steps) and 56 s (14 atoms, 336 k-points, 4 steps) on 16 vCPUs (Intel Xeon).", "r²SCAN single point with band energies (7 atoms, 672 k-points, bands at 482 k-points, spin-polarised): 16 s on 16 vCPUs (AMD EPYC).", "r²SCAN single point with density of states (7 atoms, 196 k-points, 1,568-point k-mesh for the density of states, spin-polarised): 14 s on 16 vCPUs (Intel Xeon).", "r²SCAN+SOC single point with density of states (7 atoms, 196 k-points, 1,568-point k-mesh for the density of states): 42 s on 16 vCPUs (Intel Xeon).", "Together these used 2.4 vCPU-hours."]}}